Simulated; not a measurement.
{"formula": "Mg4P6ON12", "space_group": "I-43m", "property": "surface energy and band edges", "of": {"face": "(2 1 1)", "terminations": ["half a plane of N, with N at 0.26 Å beneath it as cut", "half a plane of N, with 2 P at 0.68 Å beneath it as cut"]}, "method": {"name": "r²SCAN on a slab, with HSE06 for the band edges that are marked so", "program": "dft", "known_error": "In our tests on ten faces, ionisation energies were on average 0.4 eV off in HSE06 and 0.8 in r²SCAN, and up to 1.1 and 1.7 too low (MgO), and seven faces' affinities 0.3 and 0.4 eV off on average, and up to 0.9 and 1.2; the surface energy is untested."}, "notes": ["The band edges given are the crystal's own.", "Broken P–N bonds may be left dangling, and a face that rebonds can have a far lower energy and other band edges.", "The surface stress is rough: in our test on one face of a metal, it went from 0.8 to 1.9 N/m with the mesh and the thickness.", "The cut leaves half of one plane on each side, and a face that ends in a whole plane can have very different values.", "The cut breaks 5.0 Mg–N (2.08 Å), 5.0 P–N (1.63 Å) and 1.2 Mg–O (2.08 Å) bonds per nm², for the two new faces together.", "The slab's two sides differ, so its energy and stress are their means, and any pair of numbers is in the order of the terminations.", "The slab is bare and stoichiometric. A learned potential (PET-OMat) chose its cut and starting positions, from which r²SCAN relaxed it, with its middle held. A reconstruction may have been missed.", "The remaining notes are on the crystal's structure and ground state.", "The gap in r²SCAN is typically 20 to 30% too narrow, by our tests."], "caution": "Some of these results are doubtful; see the notes after them.", "values": {"mean_surface_energy_J_per_m2": 2.23, "ionisation_energy_eV": [6.56, 7.19], "electron_affinity_eV": [2.17, 2.8], "ionisation_energy_hse06_eV": [7.17, 7.73], "electron_affinity_hse06_eV": [1.86, 2.42], "work_function_eV": [5.75, 6.38], "mean_tensile_surface_stress_averaged_over_directions_N_per_m": 0.3, "outer_atoms_move_out_from_slab_middle_A": [{"N": 0.01}, {"N": -0.14}]}, "structure": {"cell": {"a": 8.091}, "sites": [["Mg", "8c", 0.1487, 0.1487, 0.1487], ["P", "12d", 0.25, 0.5, 0], ["O", "2a", 0, 0, 0], ["N", "24g", 0.139, 0.139, 0.4056]], "relaxed_in": "r²SCAN", "starting_structure": "a guess, made by putting other elements into another crystal's structure, and relaxing or resizing it with learned potentials", "slab": {"atoms": 138, "thickness_A": 19.8, "surface_cell": {"a": 7.01, "b": 11.44, "gamma": 90.0}}}, "ground_state": {"method": "r²SCAN", "program": "dft", "energy_above_hull_meV_per_atom": 0, "magnetic_order": "none"}, "notes_on_the_results": {"notes": ["Relaxing moves Mg atoms by up to 1.8 Å, so the values are of a face that has rearranged, and may no longer end as it was cut.", "The slab has no gap, because its faces have states of their own or charge passes between them. Moments or a larger reconstruction could open a gap and lower the energy.", "HSE06 was run on a mesh that is coarse for a slab with no gap, so its band edges are less sure."]}, "run_times": {"this_property": ["The learned potential PET-OMat, first guess at the structure, which DFT may not use (23 atoms): 12 s on 4 vCPUs (AMD EPYC).", "The learned potential PET-OMat, screening and relaxations of candidate slabs, 4 runs: from 3.2 min (at most 128 atoms, 1 face) to 4.3 min (at most 128 atoms, 6 faces) on 16 vCPUs, summing to 14 min.", "r²SCAN single point, 19 runs: from 14 s (92 atoms, 2 k-points, cell with vacuum) to 5.7 min (92 atoms, 40 k-points, cell with vacuum) on 16 vCPUs, summing to 38 min.", "r²SCAN single point, 6 runs: from 14 s (23 atoms, 54 k-points) to 67 s (46 atoms, 30 k-points) on 4 vCPUs (Intel Xeon), summing to 4.0 min.", "r²SCAN relaxation in a fixed cell, 7 runs (cell with vacuum): from 19 s (69 atoms, 4 k-points, 6 steps) to 13 min (138 atoms, 24 k-points, 9 steps) on 16 vCPUs (Intel Xeon), summing to 25 min.", "r²SCAN single point with band energies, 2 runs (cell with vacuum): 2.9 min (115 atoms, 16 k-points, bands at 16 k-points) and 5.1 min (138 atoms, 6 k-points, bands at 17 k-points) on 16 vCPUs (Intel Xeon).", "r²SCAN single point with band energies (23 atoms, 3×3×3 k-mesh, bands at 1 k-point): 10 s on 4 vCPUs (Intel Xeon).", "HSE06 single point with band energies (23 atoms, 3×3×3 k-mesh, bands at 5 k-points): 32 s on 16 vCPUs (AMD EPYC).", "HSE06 single point, 3 runs (cell with vacuum): from 66 s (69 atoms, 4 k-points) to 3.7 min (92 atoms, 6 k-points) on 16 vCPUs (Intel Xeon), summing to 6.6 min.", "Together these used 25 vCPU-hours.", "These runs were for 6 cuts of its faces together."]}}